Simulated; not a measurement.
{"formula": "La2Pd2Se", "space_group": "R-3m", "property": "relaxed structure and formation energy", "method": {"name": "r²SCAN+rVV10", "program": "dft"}, "notes": ["A learned potential took the relaxation's first steps, and DFT finished it. No distortion of lower symmetry was looked for, except any that an order of spins or orbitals brings, so the crystal may be unstable against one.", "The hull is built from a list of measured and predicted phases of these elements, in the same method. Most of those were relaxed by a learned potential and then loosely by DFT, which in a few left the potential's cell as it was.", "In our tests the cohesive energies of 22 transition metals missed by 0.4 eV per atom on average, and a compound carries its elements' errors in proportion.", "The states at the Fermi level are averaged over about 0.1 eV.", "Our list of phases has no other structure of this formula, so none was compared."], "values": {"formation_energy_eV_per_atom": -1.339, "energy_above_hull_meV_per_atom": 77, "cohesive_energy_eV_per_atom": 5.35, "band_gap_eV": 0.0, "states_at_fermi_level_per_eV_per_atom": 0.12, "unenhanced_sommerfeld_coefficient_mJ_per_K2_per_mol_of_atoms": 0.28, "density_g_per_cm3": 7.35, "volume_Å3_per_atom": 25.73, "magnetic_order": "none", "dimensions_of_bonding": 3, "is_polar": false, "nearest_neighbours_Å": {"Pd–Pd": 2.65, "La–Pd": 2.95, "La–Se": 3.18}, "neighbours": {"La": "6 Pd (3 at 2.95 and 3 at 3.50 Å), 3 Se at 3.18 Å and 1 La at 4.01 Å", "Pd": "3 Pd at 2.65 Å and 6 La (3 at 2.95 and 3 at 3.50 Å)", "Se": "6 La at 3.18 Å [SeLa₆ octahedron, angles 86 to 94°]"}, "lowest_mixture_of_other_formulas": [{"formula": "La3Pd5", "space_group": "Fdd2", "share_of_atoms": 0.4, "formation_energy_eV_per_atom": -0.858, "structure_is_by_analogy": true}, {"formula": "LaSe", "space_group": "Fm-3m", "share_of_atoms": 0.4, "formation_energy_eV_per_atom": -2.274, "structure_is_from": "the Materials Project"}, {"formula": "LaPd3", "space_group": "Pm-3m", "share_of_atoms": 0.2, "formation_energy_eV_per_atom": -0.818, "structure_is_from": "the Materials Project"}], "energy_above_that_mixture_meV_per_atom": 77}, "structure": {"cell": {"a": 4.331, "c": 23.76}, "sites": [["La", "6c", 0, 0, 0.4157], ["Pd", "6c", 0, 0, 0.1854], ["Se", "3a", 0, 0, 0]], "relaxed_in": "r²SCAN+rVV10", "before_relaxation": {"source": "a calculated one from the Alexandria database", "space_group": "R-3m", "cell": {"a": 4.379, "c": 23.765}, "sites": [["La", "6c", 0, 0, 0.4154], ["Pd", "6c", 0, 0, 0.1855], ["Se", "3a", 0, 0, 0]]}}, "notes_on_the_results": {"notes": ["Through its 3 Se, La shares edges with 3 La, and corners with 9 La (La–Se–La 86 to 180°). That count leaves out Pd.", "The formation energy is relative to double hcp La, fcc Pd (ferromagnetic in r²SCAN+rVV10, unlike the real metal; the moments lower that metal by about 10 meV per Pd atom) and trigonal Se.", "No lower state came from starting with parallel spins.", "It has no gap, as the valence and conduction bands overlap, by at least 0.25 eV."], "on_the_method": {"known_error": "On compounds with a large volume per atom in our tests, it missed measured formation enthalpies by 0.06 eV per atom and volumes by 1.7% on average. Its competing phases and elements may have used any of our builds. Put on one zero, their energies agreed within 0.13 meV per atom in nine of ten, but about one magnetic run in fifty ended in another state."}}, "run_times": {"relaxation_and_ground_state": ["The learned potential PET-MAD, first guess at the structure, which DFT may not use (5 atoms): 9 s on 4 vCPUs (AMD EPYC).", "r²SCAN+rVV10 single point, 5 runs (5 atoms): from 8 s (256 k-points, light settings) to 21 s (864 k-points) on 4 vCPUs, summing to 62 s.", "r²SCAN+rVV10 relaxation (5 atoms, 338 k-points, 7 steps): 23 s on 4 vCPUs (AMD EPYC).", "r²SCAN+rVV10 single point with band energies, 2 runs (5 atoms, 392 k-points): 10 s (bands at 19 k-points) and 17 s (bands at 180 k-points) on 4 vCPUs.", "r²SCAN+rVV10 single point with band energies (5 atoms, 392 k-points, bands at 611 k-points): 8 s on 16 vCPUs (AMD EPYC).", "Together these used 10 vCPU-minutes."]}}